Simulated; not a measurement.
{"formula": "HfTi2Te4", "space_group": "C2/m", "property": "magnetic moments under pressure", "method": {"name": "r²SCAN+rVV10, from cells of slightly less and more volume with the shape and atoms relaxed, at 0 K", "program": "dft", "known_error": "In our tests of r²SCAN on three strongly magnetic metals, the net moment's fall with pressure was within 12% of the measured one in two of them, but three times too small in YFe₂, and in 29 crystals whose d ln m/d ln V was 1 or more, another meta-GGA found no magnetic order in half, and typically differed by a factor of two in the rest."}, "notes": ["The values leave out spin–orbit coupling.", "The remaining notes are on the crystal's structure and ground state.", "r²SCAN+rVV10 can give a metal moments that are too large, or that the real one lacks, and can choose the wrong order."], "caution": "The crystal's structure or ground state is in some doubt; see the notes after the results.", "structure": {"cell": {"a": 14.564, "b": 3.927, "c": 7.14, "beta": 119.22}, "sites": [["Hf", "2a", 0, 0, 0], ["Ti", "4i", 0.2459, 0, 0.1984], ["Te", "4i", 0.1119, 0, 0.7647], ["Te", "4i", 0.363, 0, 0.6891]], "relaxed_in": "r²SCAN+rVV10", "starting_structure": "a calculated one from the Alexandria database"}, "values": {"log_moment_slope_with_log_volume": 2.98, "hydrostatic_bulk_modulus_GPa": 54.0}, "ground_state": {"method": "r²SCAN+rVV10", "program": "dft", "energy_above_hull_meV_per_atom": 27, "magnetic_order": "ferromagnetic", "kind_of_order_is_decided_in_this_method": false}, "notes_on_the_results": {"notes": ["With 2% less and more volume (steps of 0.02 in ln V), and the shape and atoms relaxed, in the same magnetic order, the pressure changes by +1.10 and −1.06 GPa, which is a bulk modulus of 54.0 GPa. Each 1% of volume changes a by 0.23%, b by 0.42% and c by 0.35%, and the angles too.", "The integral of the spin density's size, which is 0.35 μB per atom, changes by −7.17% when squeezed and by +4.74% when stretched, so d ln m/d ln V is 2.98. The net moment changes by −0.152 and +0.088 μB per formula unit.", "The remaining notes are on the crystal's structure and ground state.", "The magnetic order is undecided, since the lowest states are too close to rank with confidence."]}, "run_times": {"this_property": ["r²SCAN+rVV10 relaxation in a fixed cell, 9 runs (7 atoms, 512 k-points, spin-polarised): from 23 s (3 steps) to 3.3 min (4 steps) on 16 vCPUs, summing to 8.9 min."]}}